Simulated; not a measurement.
{"formula": "Sr2Pd2Cu", "space_group": "Immm", "property": "electric field gradients and quadrupole couplings", "method": {"name": "r²SCAN", "program": "our DFT code", "known_error": "In our tests on 74 crystals, 83 quadrupole couplings of various elements lay typically 10% from the measured ones, and within 25% four times in five, though small ones can be far off."}, "notes": ["The gradients are for atoms at rest. Vzz is the tensor's principal value of largest size. A coupling is the size of eQVzz/h, for the isotope's tabulated quadrupole moment Q (Stone, IAEA, INDC(NDS)-0833, 2021).", "The gradient at Pd is what is left of large parts that cancel. In our repeats of gradients over 0.3 × 10²¹ V/m² that passed our other checks, our DFT code's and VASP's sizes differed by over a quarter at 3 of 36 sites of Pd and 12 of 55 of Pt."], "caution": "Some of these results are doubtful; see the notes after them.", "structure": {"cell": {"a": 4.425, "b": 5.714, "c": 9.147}, "sites": [["Sr", "4i", 0, 0, 0.3049], ["Pd", "4g", 0, 0.2462, 0], ["Cu", "2b", 0, 0.5, 0.5]], "relaxed_in": "r²SCAN", "starting_structure": "a calculated one from the Alexandria database"}, "values": {"sites": {"Sr": {"Vzz_1e21_V_per_m2": 4.75, "asymmetry": 0.81, "isotope": "87Sr", "quadrupole_coupling_size_MHz": 35.0, "highest_NQR_line_MHz": 5.51}, "Pd": {"Vzz_1e21_V_per_m2": 12.4, "asymmetry": 0.87, "isotope": "105Pd", "quadrupole_coupling_size_MHz": 198, "highest_NQR_line_MHz": 53.4}, "Cu": {"Vzz_1e21_V_per_m2": 4.92, "asymmetry": 0.96, "Vzz_axis": "along c", "isotope": "63Cu", "quadrupole_coupling_size_MHz": 26.2, "highest_NQR_line_MHz": 15.0}}}, "ground_state": {"method": "r²SCAN", "program": "our DFT code", "energy_above_hull_meV_per_atom": 0, "magnetic_order": "none"}, "notes_on_the_results": {"notes": ["By Löwdin's projections, Cu's d orbitals hold 9.78 electrons, and dxy + dx²−y² − (dxz + dyz)/2 − dz² is −0.02, with z along the axis of Vzz. These counts move charge from anions to cations, so they compare only between sites with like neighbours, and to about 0.03 electron. A positive imbalance makes Vzz more positive, but uneven p orbitals, which aren't counted, often outweigh it.", "At Sr and Pd, a coarser mesh of k-points may change the gradient by up to a quarter, or by 0.04 × 10²¹ V/m² where it is small.", "Where the asymmetry is near 1, Vzz's sign and axis say little."]}, "run_times": {"this_property": ["Our DFT code, r²SCAN single point with electric field gradients (5 atoms, 3,645 k-points): 16 s on 16 vCPUs (AMD EPYC).", "Our DFT code, r²SCAN single point with electric field gradients (5 atoms, 1,944 k-points): 30 s on 4 vCPUs (AMD EPYC).", "Our DFT code, r²SCAN single point (5 atoms, 864 k-points): 26 s on 4 vCPUs (AMD EPYC).", "Together these used 8.0 vCPU-minutes."]}}